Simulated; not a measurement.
{"formula": "Y2FeSn6", "space_group": "Cmmm", "property": "altermagnetism and spin splitting", "method": {"name": "r²SCAN", "program": "dft", "known_error": "Its classing of a given order agreed with a second analysis for all 137 antiferromagnets in our tests, so it is as sure as the calculated order and structure."}, "notes": ["The values leave out spin–orbit coupling.", "The remaining notes are on the crystal's structure and ground state.", "r²SCAN puts the magnetic metals Cr, Fe and Co too low in energy beside many of their compounds, so one that has been made can seem unstable, most of all where that element is among its competing phases. r²SCAN puts grey tin, the reference for Sn, about 0.1 eV per atom too far below white tin, the metal (against the real difference in Mehl et al., arXiv:2010.07168). So a metal's formation energy can be about 0.1 eV too high for each Sn atom, as our fit to measured intermetallics also finds, with a wide scatter. That changes its energy above the hull only where elemental Sn is a competing phase.", "r²SCAN can give a metal moments that are too large, or that the real one lacks, and can choose the wrong order."], "values": {"is_altermagnet": false, "largest_spin_moment_within_a_sphere_μB": 2.5}, "structure": {"cell": {"a": 4.352, "b": 23.124, "c": 4.439}, "sites": [["Y", "4i", 0, 0.1768, 0], ["Fe", "2c", 0.5, 0, 0.5], ["Sn", "4i", 0, 0.4303, 0], ["Sn", "4j", 0, 0.0709, 0.5], ["Sn", "4j", 0, 0.2929, 0.5]], "relaxed_in": "r²SCAN", "starting_structure": "a calculated one from the Open Quantum Materials Database"}, "ground_state": {"method": "r²SCAN", "program": "dft", "energy_above_hull_meV_per_atom": 47, "magnetic_order": "antiferromagnetic"}, "notes_on_the_results": {"notes": ["In the calculated order, spins are opposed in all of the Fe–Fe pairs at 4.35 Å and in all at 4.44 Å. The real crystal's pattern can be another.", "It isn't an altermagnet, since a translation takes one spin's atoms to the other's, which makes the two spins' bands the same at every k-point. None of the orders that were searched is one."]}}